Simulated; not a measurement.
{"material": "amorphous SiO₂/largely crystalline HfO₂ with an oxide layer of 50% V and 50% Y", "family": "dipole layers between amorphous silica and largely crystalline hafnia", "design": {"dopant": "V", "codopant": "Y", "share": 50}, "added_cations_1e14_per_cm2": {"V": 3.63, "Y": 3.63}, "method": "Learned potentials made this structure. NEP89 quenched the two films, and PET-MAD relaxed them, and then, with every mass set to 25 u, melted the middle of the stack at 5000 K, held it at 3200 K for 4.5 ps, cooled it to 1400 K in 9 ps and then to 100 K, and relaxed it. r²SCAN at 500 eV (PAW, Γ point, dipole correction) then relaxed it for up to 12 steps, towards 0.12 eV/Å. Atoms tagged 0 stayed where the potentials put them, and those tagged 2 moved as one body. The undoped stacks' and crystalline oxides' values were calculated beforehand in the DFT code, with the same PAW files. A threshold shift is the vacuum step of a blank, which is the same stack with a layer of HfO₂, less this stack's.", "check_against_measurements": "This method missed its check: for six elements, differences between mean shifts were 0.32 V off, where 0.25 was allowed and predicting no change gives 0.44. That supports a large change's direction, and not its size. The other quantities are unchecked. No measured shift was compared for V. Measured with Y alone, in other stacks: −0.14 V for 0.1 nm of its oxide, and −0.22 V for 0.7 nm (Zheng et al., IEEE Transactions on Electron Devices, 2022).", "limits": "There is no silicon channel, gate metal or fixed charge, and the layer was put at the interface by hand. The potentials have no explicit long-range electrostatics. PET-MAD's energies favour large dipoles more than r²SCAN's do, so it probably exaggerates differences between layers. The slab's free faces can set its gap. The melt's height is fixed by an assumed volume for each oxide, which the added thickness mostly repeats.", "note": "This is one small glass. Its step scatters from glass to glass by 0.6 to 1.2 V, depending on the layer, so only the mean of many is a prediction. A state's shares are as the DFT code divides it among the atoms, and another division would give other shares.", "zero_of_the_shifts": "The blank only adds HfO₂ to HfO₂, which should shift nothing, yet its vacuum step lies 0.26 ± 0.05 V from that of the stack with no layer, for an unknown cause. So the zero of these shifts is unsure by about that much, and those from the blank were mostly more negative than the measured ones. This layer's mean shift is negative from the blank and positive from the stack with no layer, so the calculation doesn't show which way it moves a threshold.", "threshold_shift_of_all_cells_V": {"mean": -0.261, "standard_error": 0.068, "cells": 127, "mean_from_the_stack_with_no_layer": 0.007}, "r2SCAN": {"vacuum_step_hafnia_less_silica_eV": -1.455, "slab_gap_eV": 2.59, "highest_filled_state_shares": {"O": 0.95, "Si": 0.0, "Hf": 0.05, "V": 0.0, "Y": 0.0}, "lowest_empty_state_shares": {"O": 0.26, "Si": 0.0, "Hf": 0.01, "V": 0.71, "Y": 0.02}, "threshold_shift_V": 0.226, "largest_force_left_eV_per_angstrom": 0.099, "dopants": {"V": {"effective_coordination_number": 3.87, "oxygen_bond_angstrom": 1.718, "share_of_its_oxygens_on_Si": 0.06, "share_of_its_oxygens_on_Hf": 0.44}, "Y": {"effective_coordination_number": 5.49, "oxygen_bond_angstrom": 2.27, "share_of_its_oxygens_on_Si": 0.26, "share_of_its_oxygens_on_Hf": 0.32}}, "Si_O_Si_bridges": 46, "oxygens_on_one_Si": 4, "O_O_bonds": 0}, "structure_from_the_learned_potentials": {"cell_angstrom": [10.5, 10.5, 30.0], "elements": "O Si O O Si Si O O O O O Si O Si O Si O O Si O O O O Si Si O Si O Si O Si O O O Si Si O O Si O O O Si O Si O Si Si Si O O O Si Si O O O Si O O O O O O O Si O O O O O O O O O Hf Hf O O O O O O O O Hf O O O O O O O Hf O O O O O O Hf Hf O O O O Hf O Hf Hf O O O Hf Hf O O O O Hf O O O Hf O Hf O O O Hf Hf Hf O Hf O Hf O Hf Hf Hf Hf O O Hf O O V V O O O Y O Y O O O V Y O O O O O V O Y O", "tags": "100000110010011000101101101111001010101110010001001100001110001000001010212211122222122112221212211112211111122111121221112122222222221111221111111111111111111111111111", "positions_angstrom": [[8.409, 9.287, 9.806], [5.124, 1.172, 6.393], [5.323, 3.706, 8.731], [8.865, 1.651, 6.096], [7.66, 2.62, 6.615], [10.136, 1.412, 7.066], [7.844, 1.194, 12.487], [3.709, 0.647, 10.468], [8.237, 4.099, 6.362], [4.528, 6.225, 8.737], [1.427, 8.462, 12.943], [8.641, 9.618, 8.223], [7.549, 8.554, 5.371], [3.566, 1.251, 11.96], [2.957, 2.78, 12.152], [0.167, 6.698, 8.757], [8.772, 8.165, 7.521], [3.753, 8.69, 9.198], [2.908, 10.025, 9.578], [9.89, 0.076, 7.944], [9.692, 4.244, 10.291], [5.048, 1.196, 12.626], [0.75, 8.021, 7.961], [8.372, 6.802, 13.246], [1.248, 9.756, 12.069], [2.434, 0.303, 8.257], [7.259, 8.622, 10.784], [7.781, 7.684, 11.98], [2.205, 3.74, 11.035], [3.336, 4.406, 10.138], [5.025, 7.752, 8.782], [9.002, 6.321, 5.552], [6.262, 1.843, 10.447], [10.246, 2.674, 8.095], [9.434, 1.265, 12.069], [6.013, 2.256, 8.928], [10.224, 10.328, 12.203], [3.163, 4.462, 7.334], [10.248, 2.831, 9.721], [1.269, 4.859, 11.741], [6.385, 9.837, 11.399], [3.552, 1.296, 6.013], [1.809, 5.321, 7.031], [2.331, 0.443, 12.692], [9.44, 5.14, 6.581], [1.423, 5.681, 8.584], [2.34, 0.419, 6.647], [10.291, 5.413, 11.263], [8.935, 7.883, 5.912], [7.305, 10.165, 7.498], [1.652, 9.6, 10.504], [10.262, 2.274, 12.994], [4.047, 4.688, 8.726], [1.264, 8.144, 6.412], [5.156, 1.198, 8.031], [0.493, 4.634, 6.311], [6.229, 7.803, 9.846], [6.424, 0.902, 11.76], [9.444, 1.656, 10.476], [9.471, 5.82, 8.058], [0.996, 1.225, 6.241], [10.416, 8.448, 5.508], [7.243, 5.929, 14.052], [2.024, 6.709, 6.165], [6.22, 2.295, 5.903], [6.49, 9.203, 6.45], [7.465, 2.416, 8.219], [5.609, 8.139, 7.306], [10.382, 6.784, 10.343], [2.268, 9.375, 6.124], [1.32, 2.729, 10.139], [5.518, 10.246, 5.716], [4.436, 5.06, 24.579], [2.806, 6.955, 18.893], [6.92, 10.309, 22.811], [8.395, 3.31, 24.198], [9.429, 6.819, 20.498], [8.266, 8.564, 20.791], [0.156, 10.283, 19.147], [1.67, 3.306, 22.812], [4.438, 8.558, 24.575], [6.917, 3.311, 22.815], [9.642, 3.318, 22.611], [4.438, 1.559, 24.576], [1.165, 10.459, 15.131], [5.805, 5.06, 23.106], [4.395, 10.312, 22.618], [5.459, 3.436, 18.817], [3.009, 5.038, 20.583], [1.67, 6.806, 22.814], [1.996, 1.554, 24.626], [9.69, 1.562, 24.564], [8.245, 1.663, 20.752], [0.557, 5.057, 23.097], [0.241, 1.609, 20.976], [7.25, 8.561, 24.626], [1.995, 5.054, 24.627], [5.782, 3.741, 15.379], [2.951, 8.613, 20.711], [5.515, 1.546, 20.755], [1.456, 1.585, 19.331], [0.56, 8.556, 23.095], [4.392, 6.812, 22.62], [5.536, 5.064, 20.882], [8.263, 5.089, 20.68], [0.318, 6.779, 18.978], [6.867, 1.73, 19.202], [5.459, 6.835, 18.914], [6.851, 8.488, 19.317], [0.56, 1.556, 23.094], [7.251, 1.559, 24.625], [5.902, 1.254, 17.222], [5.179, 9.869, 18.898], [9.267, 10.359, 20.55], [4.156, 3.302, 20.44], [1.996, 8.558, 24.626], [2.96, 1.545, 20.812], [6.919, 6.809, 22.816], [1.673, 10.307, 22.809], [1.535, 5.084, 19.213], [5.536, 8.524, 20.962], [2.354, 5.007, 17.225], [9.688, 5.062, 24.571], [9.399, 3.378, 20.495], [9.69, 8.558, 24.567], [8.396, 6.808, 24.199], [4.39, 3.315, 22.62], [9.643, 6.81, 22.61], [7.248, 5.059, 24.629], [3.141, 3.305, 24.204], [8.396, 10.308, 24.196], [5.807, 1.559, 23.104], [9.646, 10.31, 22.61], [3.142, 10.306, 24.202], [0.281, 8.493, 20.966], [6.874, 5.148, 19.123], [2.896, 3.058, 18.806], [4.177, 6.827, 20.482], [3.142, 6.806, 24.204], [5.808, 8.56, 23.104], [4.001, 10.316, 20.534], [0.431, 3.994, 15.343], [0.301, 5.095, 20.956], [1.439, 8.614, 19.254], [9.394, 5.721, 12.542], [2.95, 3.711, 14.949], [2.061, 0.113, 16.609], [6.346, 5.319, 15.498], [9.157, 7.709, 14.296], [6.695, 8.949, 17.099], [0.341, 3.394, 19.046], [1.396, 2.104, 14.286], [4.113, 9.342, 16.404], [3.416, 7.229, 16.808], [2.665, 10.405, 18.814], [8.007, 3.344, 18.894], [7.067, 5.32, 17.034], [1.828, 4.834, 15.573], [4.307, 2.977, 16.832], [4.939, 6.245, 15.682], [8.028, 6.88, 18.965], [1.929, 6.531, 15.144], [7.742, 10.38, 19.088], [1.617, 8.756, 17.032], [5.463, 10.036, 17.184], [1.076, 1.303, 17.261], [0.577, 8.268, 14.85], [3.271, 1.215, 16.026]]}, "structure_after_r2SCAN": {"cell_angstrom": [10.5, 10.5, 30.0], "elements": "O Si O O Si Si O O O O O Si O Si O Si O O Si O O O O Si Si O Si O Si O Si O O O Si Si O O Si O O O Si O Si O Si Si Si O O O Si Si O O O Si O O O O O O O Si O O O O O O O O O Hf Hf O O O O O O O O Hf O O O O O O O Hf O O O O O O Hf Hf O O O O Hf O Hf Hf O O O Hf Hf O O O O Hf O O O Hf O Hf O O O Hf Hf Hf O Hf O Hf O Hf Hf Hf Hf O O Hf O O V V O O O Y O Y O O O V Y O O O O O V O Y O", "tags": "100000110010011000101101101111001010101110010001001100001110001000001010212211122222122112221212211112211111122111121221112122222222221111221111111111111111111111111111", "positions_angstrom": [[8.403, 9.322, 9.802], [5.124, 1.172, 6.393], [5.323, 3.706, 8.731], [8.865, 1.651, 6.096], [7.66, 2.62, 6.615], [10.136, 1.412, 7.066], [7.808, 1.206, 12.488], [3.708, 0.637, 10.465], [8.237, 4.099, 6.362], [4.528, 6.225, 8.737], [1.326, 8.501, 12.904], [8.641, 9.618, 8.223], [7.549, 8.554, 5.371], [3.544, 1.242, 11.95], [2.945, 2.78, 12.134], [0.167, 6.698, 8.757], [8.772, 8.165, 7.521], [3.753, 8.69, 9.198], [2.9, 10.02, 9.573], [9.89, 0.076, 7.944], [9.683, 4.258, 10.288], [5.018, 1.186, 12.635], [0.75, 8.021, 7.961], [8.333, 6.829, 13.182], [1.2, 9.799, 12.033], [2.434, 0.303, 8.257], [7.248, 8.655, 10.754], [7.811, 7.716, 11.914], [2.19, 3.74, 11.021], [3.32, 4.399, 10.126], [5.025, 7.752, 8.782], [9.002, 6.321, 5.552], [6.237, 1.854, 10.452], [10.246, 2.674, 8.095], [9.386, 1.311, 12.038], [6.013, 2.256, 8.928], [10.18, 10.38, 12.178], [3.163, 4.462, 7.334], [10.224, 2.839, 9.716], [1.26, 4.859, 11.744], [6.363, 9.849, 11.388], [3.552, 1.296, 6.013], [1.809, 5.321, 7.031], [2.29, 0.462, 12.658], [9.44, 5.14, 6.581], [1.423, 5.681, 8.584], [2.34, 0.419, 6.647], [10.283, 5.423, 11.261], [8.935, 7.883, 5.912], [7.305, 10.165, 7.498], [1.624, 9.618, 10.478], [10.209, 2.36, 12.907], [4.047, 4.688, 8.726], [1.264, 8.144, 6.412], [5.156, 1.198, 8.031], [0.493, 4.634, 6.311], [6.228, 7.817, 9.835], [6.392, 0.91, 11.76], [9.382, 1.674, 10.441], [9.471, 5.82, 8.058], [0.996, 1.225, 6.241], [10.416, 8.448, 5.508], [7.109, 5.976, 13.851], [2.024, 6.709, 6.165], [6.22, 2.295, 5.903], [6.49, 9.203, 6.45], [7.465, 2.416, 8.219], [5.609, 8.139, 7.306], [10.389, 6.788, 10.341], [2.268, 9.375, 6.124], [1.292, 2.724, 10.15], [5.518, 10.246, 5.716], [4.319, 5.301, 24.317], [2.704, 7.186, 18.666], [6.803, 10.55, 22.55], [8.278, 3.55, 23.937], [9.316, 7.064, 20.237], [8.152, 8.807, 20.522], [0.06, 10.519, 18.896], [1.553, 3.547, 22.551], [4.321, 8.799, 24.314], [6.8, 3.551, 22.554], [9.526, 3.558, 22.349], [4.321, 1.8, 24.314], [1.032, 10.617, 14.982], [5.688, 5.301, 22.844], [4.278, 10.552, 22.357], [5.378, 3.692, 18.567], [2.911, 5.256, 20.317], [1.553, 7.047, 22.553], [1.879, 1.795, 24.364], [9.573, 1.802, 24.303], [8.128, 1.906, 20.492], [0.44, 5.297, 22.836], [0.122, 1.845, 20.716], [7.133, 8.801, 24.365], [1.878, 5.294, 24.366], [5.792, 3.775, 15.19], [2.848, 8.858, 20.469], [5.406, 1.762, 20.464], [1.362, 1.822, 19.087], [0.443, 8.796, 22.834], [4.275, 7.052, 22.359], [5.432, 5.31, 20.627], [8.159, 5.325, 20.427], [0.214, 7.024, 18.72], [6.774, 1.98, 18.928], [5.353, 7.054, 18.635], [6.749, 8.723, 19.042], [0.443, 1.796, 22.833], [7.134, 1.799, 24.364], [5.732, 1.463, 17.028], [5.031, 10.0, 18.609], [9.154, 10.601, 20.285], [4.058, 3.525, 20.18], [1.879, 8.798, 24.365], [2.846, 1.765, 20.581], [6.802, 7.05, 22.555], [1.556, 10.547, 22.548], [1.425, 5.343, 18.978], [5.436, 8.754, 20.698], [2.279, 5.192, 17.026], [9.572, 5.302, 24.31], [9.3, 3.611, 20.233], [9.573, 8.798, 24.305], [8.279, 7.048, 23.938], [4.273, 3.555, 22.359], [9.526, 7.051, 22.349], [7.131, 5.3, 24.367], [3.024, 3.546, 23.943], [8.28, 10.548, 23.935], [5.69, 1.799, 22.843], [9.529, 10.55, 22.349], [3.026, 10.546, 23.94], [0.165, 8.731, 20.71], [6.783, 5.377, 18.876], [2.838, 3.226, 18.552], [4.087, 7.059, 20.226], [3.025, 7.046, 23.943], [5.691, 8.8, 22.842], [3.906, 10.548, 20.271], [0.368, 4.225, 15.152], [0.191, 5.344, 20.698], [1.345, 8.848, 19.022], [9.391, 5.75, 12.54], [2.885, 3.931, 14.738], [1.973, 0.309, 16.42], [6.259, 5.377, 15.302], [9.016, 7.732, 14.299], [6.585, 9.165, 16.805], [0.268, 3.632, 18.804], [1.356, 2.274, 14.193], [3.98, 9.559, 16.13], [3.377, 7.427, 16.602], [2.574, 10.647, 18.545], [7.932, 3.578, 18.633], [7.036, 5.481, 16.793], [1.766, 5.056, 15.366], [4.19, 3.201, 16.593], [4.779, 6.182, 15.564], [7.926, 7.117, 18.7], [1.853, 6.76, 14.997], [7.632, 10.618, 18.815], [1.524, 8.958, 16.848], [5.343, 10.24, 16.906], [0.993, 1.548, 17.016], [0.407, 8.433, 14.784], [3.146, 1.427, 15.742]]}, "run_times": ["melt and quench of 2 cells with the learned potential PET-MAD, 64 runs (168 atoms): 2,280 to 5,525 s each on 4 vCPUs (AMD EPYC, Intel Xeon).", "r²SCAN relaxation, 128 runs (168 atoms): 89 to 735 s each on 16 vCPUs (AMD EPYC, Intel Xeon).", "HSE06 single point, 4 runs (168 atoms): 454 to 712 s each on 16 vCPUs (AMD EPYC)."]}